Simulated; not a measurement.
{"series": "CCHCHCHCC* + O* → CCCHCHCC* + OH*, on the clean faces of conductors", "what_changes": "the face", "about": "These values are gathered from the members' own records, and the series may have further members that aren't given here. A pair of members is compared in the methods that have both. The methods disagree on it if two put it in opposite orders, each by more than any stated margin, and it's otherwise too close to tell if one is within that margin. Signs are counted likewise. A percentage is null where the mean size is within the margin. Agreement between methods doesn't show that they're right.", "quantities": [{"quantity": "the reaction's energy, in eV", "methods_and_checks": ["Plane-wave PAW DFT. rev-vdW-DF2 made the structures and vibrations, from starts that learned potentials proposed, and r²SCAN+rVV10, optB88-vdW and RPBE are single points on those structures. optB88-vdW is close kin to rev-vdW-DF2, so their agreement shows little, and RPBE has no dispersion, so it binds large fragments too weakly. A star marks what is adsorbed. Each fragment is alone in its cell on a clean face, where a film that grows is crowded and rough. Energies are electronic, with no zero-point energy unless they say so. Against 9 binding energies of H, O and small molecules on Ru, Rh and Ir, derived from measurements, the mean absolute error was 0.33 eV (29% of the mean size) in rev-vdW-DF2, 0.49 (43%) in r²SCAN+rVV10, 0.33 (29%) in optB88-vdW and 0.29 (25%) in RPBE. In rev-vdW-DF2, all of them were too strong. RPBE's error is mostly that of NH₃ and two alkanes, which it binds too weakly or not at all. In rev-vdW-DF2, 7 differences between them of over 0.2 eV (0.61 on average) were 25% off, and 100% had the right sign. So rev-vdW-DF2 missed our pass mark (0.2 eV and 25%, with differences under 50% off and 85% right in sign). Trends between faces are barely tested. No measured case had a halogen, a precursor or a large ligand, or was on Mo or a compound."], "members": [{"member": "Ir(100)", "rev-vdW-DF2": -0.36, "r²SCAN+rVV10": -0.5, "optB88-vdW": -0.35, "RPBE": -0.34}, {"member": "Mo(111)", "rev-vdW-DF2": 0.12, "r²SCAN+rVV10": 0.04, "optB88-vdW": 0.2, "RPBE": 0.01}, {"member": "Mo(321)", "rev-vdW-DF2": 0.65, "r²SCAN+rVV10": 0.57, "optB88-vdW": 0.61, "RPBE": 0.34}, {"member": "Rh(100)", "rev-vdW-DF2": -0.18, "r²SCAN+rVV10": -0.32, "optB88-vdW": -0.1, "RPBE": -0.03}], "agreement": {"margin": 0.05, "all methods but RPBE": {"on_each_member's_sign": {"agree": 3, "disagree": 0, "too_close_to_tell": 1}, "on_each_pair's_order": {"agree": 6, "disagree": 0}}, "all methods": {"on_each_member's_sign": {"agree": 2, "disagree": 0, "too_close_to_tell": 2}, "on_each_pair's_order": {"agree": 5, "disagree": 0, "too_close_to_tell": 1}}, "r²SCAN+rVV10 against rev-vdW-DF2": {"on_each_member's_sign": {"agree": 3, "disagree": 0, "too_close_to_tell": 1}, "on_each_pair's_order": {"agree": 6, "disagree": 0}, "mean_difference": -0.11, "mean_absolute_difference_as_percent_of_the_mean_size": 33.6, "mean_absolute_difference_in_changes_between_members_as_percent_of_their_mean_size": 7.2}, "optB88-vdW against rev-vdW-DF2": {"on_each_member's_sign": {"agree": 4, "disagree": 0}, "on_each_pair's_order": {"agree": 6, "disagree": 0}, "mean_difference": 0.0325, "mean_absolute_difference_as_percent_of_the_mean_size": 16.0, "mean_absolute_difference_in_changes_between_members_as_percent_of_their_mean_size": 12.9}, "RPBE against rev-vdW-DF2": {"on_each_member's_sign": {"agree": 2, "disagree": 0, "too_close_to_tell": 2}, "on_each_pair's_order": {"agree": 5, "disagree": 0, "too_close_to_tell": 1}, "mean_difference": -0.0625, "mean_absolute_difference_as_percent_of_the_mean_size": 45.0, "mean_absolute_difference_in_changes_between_members_as_percent_of_their_mean_size": 45.3}}}, {"quantity": "the barrier, as the rise from the reactants to the highest of them, the top and the products, in eV", "methods_and_checks": ["Plane-wave PAW DFT. rev-vdW-DF2 made the structures and vibrations, from starts that learned potentials proposed, and r²SCAN+rVV10, optB88-vdW and RPBE are single points on those structures. optB88-vdW is close kin to rev-vdW-DF2, so their agreement shows little, and RPBE has no dispersion, so it binds large fragments too weakly. A star marks what is adsorbed. Each fragment is alone in its cell on a clean face, where a film that grows is crowded and rough. Energies are electronic, with no zero-point energy unless they say so. Against 15 barriers of small molecules on Ru, Rh, Ir and NiAl, derived from measurements (three are those of functionals that match molecular beams, one of them RPBE), the mean absolute error was 0.41 eV (46% of the mean size) in rev-vdW-DF2, 0.50 (55%) in r²SCAN+rVV10, 0.35 (39%) in optB88-vdW and 0.16 (18%) in RPBE. On average rev-vdW-DF2 put the 7 from the gas 0.56 eV (77%) too low, the 5 splittings on the surface 0.29 eV (31%) too low and the 3 recombinations 0.28 eV (22%) too high. In rev-vdW-DF2, 29 differences between them of over 0.2 eV (0.87 on average) were 58% off, and 86% had the right sign. So rev-vdW-DF2 missed our pass mark (0.2 eV and 25%, with differences under 50% off and 85% right in sign). RPBE met it. Trends between faces are barely tested. No measured case had a halogen, a precursor or a large ligand, or was on Mo or a silicide."], "members": [{"member": "Ir(100)", "rev-vdW-DF2": 1.63, "r²SCAN+rVV10": 1.78, "optB88-vdW": 1.58, "RPBE": 1.51}, {"member": "Mo(111)", "rev-vdW-DF2": 1.39, "r²SCAN+rVV10": 1.41, "optB88-vdW": 1.52, "RPBE": 1.37}, {"member": "Mo(321)", "rev-vdW-DF2": 1.63, "r²SCAN+rVV10": 1.7, "optB88-vdW": 1.71, "RPBE": 1.81}, {"member": "Rh(100)", "rev-vdW-DF2": 1.5, "r²SCAN+rVV10": 1.61, "optB88-vdW": 1.55, "RPBE": 1.54}], "agreement": {"margin": 0.05, "all methods but RPBE": {"on_each_member's_sign": {"agree": 4, "disagree": 0}, "on_each_pair's_order": {"agree": 3, "disagree": 1, "too_close_to_tell": 2}}, "all methods": {"on_each_member's_sign": {"agree": 4, "disagree": 0}, "on_each_pair's_order": {"agree": 3, "disagree": 1, "too_close_to_tell": 2}}, "r²SCAN+rVV10 against rev-vdW-DF2": {"on_each_member's_sign": {"agree": 4, "disagree": 0}, "on_each_pair's_order": {"agree": 5, "disagree": 0, "too_close_to_tell": 1}, "mean_difference": 0.0875, "mean_absolute_difference_as_percent_of_the_mean_size": 5.7, "mean_absolute_difference_in_changes_between_members_as_percent_of_their_mean_size": 50.6}, "optB88-vdW against rev-vdW-DF2": {"on_each_member's_sign": {"agree": 4, "disagree": 0}, "on_each_pair's_order": {"agree": 3, "disagree": 0, "too_close_to_tell": 3}, "mean_difference": 0.0525, "mean_absolute_difference_as_percent_of_the_mean_size": 5.0, "mean_absolute_difference_in_changes_between_members_as_percent_of_their_mean_size": 67.1}, "RPBE against rev-vdW-DF2": {"on_each_member's_sign": {"agree": 4, "disagree": 0}, "on_each_pair's_order": {"agree": 4, "disagree": 0, "too_close_to_tell": 2}, "mean_difference": 0.02, "mean_absolute_difference_as_percent_of_the_mean_size": 5.9, "mean_absolute_difference_in_changes_between_members_as_percent_of_their_mean_size": 112.9}}}]}